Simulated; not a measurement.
{"formula": "LiBa4Ta3O12", "space_group": "P6_3mc", "property": "the electronic and static permittivities, Born charges and optical vibrations at Γ", "method": {"name": "the dielectric response, starting from the crystal as relaxed in BLYP", "program": "our DFT code", "run_in": "BLYP", "as_run": ["Our DFT code calculated the response to a field and the vibrations at Γ by perturbation theory in BLYP, for the relaxed crystal."], "by_quantity": ["birefringence: BLYP, of the electrons alone, at long wavelengths; in size", "refractive index: BLYP, of the electrons alone, at long wavelengths"], "in_general": "Perturbation theory gives the electronic permittivity and, except in most magnets, the Born charges. Where it can't take the ground state's functional, another stands in. Harmonic vibrations give the ions' part. Against measurements, r²SCAN's electronic permittivity was typically 5% off (HSE06's 2%), at worst 31% high or 66% low, and the top frequency 3%. Across 120 crystals, r²SCAN's static permittivity was typically 4% off below 20, and 21% above. Our DFT code gives the electrons' response and force constants. A repeat uses VASP. Our own scripts take slopes where runs give only forces or Berry phases, impose symmetry and sum rules, find the modes, and apply Gonze and Lee's formulas."}, "notes": ["Our DFT code calculated the response to a field and the vibrations at Γ by perturbation theory in BLYP, for the relaxed crystal."], "structure": {"cell": {"a": 5.907, "c": 19.535}, "sites": [["Li", "2a", 0, 0, 0.0269], ["Ba", "2a", 0, 0, 0.1873], ["Ba", "2b", "1/3", "2/3", 0.0426], ["Ba", "2b", "1/3", "2/3", 0.4407], ["Ba", "2b", "1/3", "2/3", 0.82], ["Ta", "2a", 0, 0, 0.3798], ["Ta", "2b", "1/3", "2/3", 0.25], ["Ta", "2b", "1/3", "2/3", 0.6239], ["O", "6c", 0.1698, 0.8302, 0.3107], ["O", "6c", 0.1742, 0.8258, 0.5725], ["O", "6c", 0.1583, 0.8417, 0.9312], ["O", "6c", 0.4984, 0.5016, 0.1934]], "relaxed_in": "BLYP", "starting_structure": "a measured one from the Crystallography Open Database"}, "values": {"electronic_permittivity": 4.5, "static_permittivity": 63.6, "refractive_index": 2.122, "birefringence": 0.074, "lowest_optical_vibration_at_Γ_in_cm⁻¹": 29, "highest_vibration_at_Γ_without_the_longitudinal_shift_in_cm⁻¹": 793, "highest_vibration_at_Γ_with_the_longitudinal_shift_in_cm⁻¹": 793}, "notes_on_the_results": {"notes": ["Electronic permittivity ε∞, with the ions held: 4.61 in the plane of a and b and 4.29 along c, with a mean of 4.50. Well below the gap and above the vibrations, the mean gives a refractive index of 2.122, and the birefringence is 0.074, with the lower index for a field along c.", "Born charges in e, as means over directions, with their range over an element's sites: Li +1.31, Ba +2.67 to +3.07, Ta +6.11 to +7.15, O −2.89 to −2.42.", "Static permittivity, with the ions free and the cell held: 78.6 in the plane of a and b and 33.7 along c, with a mean of 63.6. Of the 59.1 that the ions add to the mean, 17.2 comes from the vibration at 107 cm⁻¹ (kinetic energy 56% Ba and 39% O), 16.1 from that at 67 cm⁻¹ (67% Ba, 21% O and 11% Ta) and 11.8 from that at 154 cm⁻¹ (59% O and 34% Ta). The lowest vibration that adds 0.1 or more is at 66 cm⁻¹ (54% Ba, 33% Ta and 12% O), and adds 0.43. The polar vibrations' mean frequency, weighted by what each adds and taken over inverse squares, is 94 cm⁻¹.", "Optical vibrations at Γ, without the longitudinal shift, run from 29 to 793 cm⁻¹, and number 117. The lowest one's kinetic energy is 49% Ta, 33% Ba and 17% O, and the highest one's 98% O. With the field that a long polar wave brings, the polar vibrations reach 791 cm⁻¹ at most, so the highest frequency is still the 793 of one that isn't polar."]}, "run_times": {"this_calculation": ["Our DFT code, BLYP DFPT Γ-point phonons, permittivity and Born charges with their ground state (40 atoms, 32 k-points, 32-point k-mesh for the density and further k-points of its own for the field's response): 3.8 min on 16 vCPUs (Intel Xeon).", "Our DFT code, BLYP DFPT Γ-point phonons with their ground state (40 atoms, 72 k-points): 3.5 min on 16 vCPUs (AMD EPYC).", "Together these used 1.9 vCPU-hours."]}}